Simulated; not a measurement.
{"formula": "NdGa", "space_group": "Cmcm", "property": "optical response and colour of a metal", "method": {"name": "r²SCAN", "program": "our DFT code", "known_error": "In our tests on 21 metals, its reflectance near 633 nm missed the measured one by 4 percentage points in the median, but by 19 to 28 in copper, TiN and AuAl₂, and in an earlier test by 38 in VN."}, "notes": ["The spectrum is that of independent particles, without local fields or spin–orbit coupling. The free electrons' damping isn't calculated, but taken as 0.1 eV. The transitions between bands are smeared by 0.1 eV, and their lifetimes, which would smooth peaks and dips, are left out.", "A reflectance is a flat surface's at normal incidence, and the colour is that of its mirror reflection in daylight. They and ε are means over polarisations. The film is free-standing and has that mean ε, and the sunlight is AM1.5G. The sphere is far smaller than the wavelength, and a value for a range is a mean over photon energy.", "These are the figures of the magnetic order that is given, and can change much with that order. The plasma energy and colour can be far off if the moments are false. The 4f electrons of Nd are held in the core, so every transition from or to them is missing.", "The lowest plasmon is taken as the first energy at which ε₁ rises through zero with an ε₂ under 2, or under 5 if that zero is sharp. The strongest peak of energy loss can lie far higher. Over 8 eV ε₁ often grazes zero, so the plasmon can be many eV wide, and another zero could have counted. Its energy hasn't been tested against measurement.", "The remaining notes are on the crystal's structure and ground state.", "Nd is calculated as trivalent, with its 4f electrons held in the core, so their moment and levels are left out. Its PAW file is pslibrary's, regenerated with an added f projector that was set by agreement with VASP."], "caution": "The crystal's structure or ground state is in some doubt; see the notes after the results.", "values": {"unscreened_plasma_energy_of_free_electrons_eV": 2.97, "least_unscreened_plasma_energy_over_polarisations_eV": 2.63, "polarisation_of_plasmon_and_onset": "along c", "lowest_plasmon_eV": 12.86, "interband_onset_eV": null, "reflectance_percent": {"450 nm": 43, "550 nm": 42, "633 nm": 43, "650 nm": 43}, "permittivity_at_633_nm": {"ε1": 3.7, "ε2": 14}, "interband_ε2": {"0.5 eV": 30, "0.75 eV": 27, "1 eV": 26, "1.25 eV": 20, "1.5 eV": 15, "2 eV": 14, "3 eV": 11, "5 eV": 12}, "colour_CIELAB": {"L*": 71, "a*": 2, "b*": 0, "C*": 2}, "sunlight_absorbed_by_an_opaque_piece_percent": 52, "daylight_through_a_10_nm_film_percent": 34, "width_of_hyperbolic_range_eV": 0.0, "absorption_of_a_small_sphere_in_water_um2_per_um3": {"400 to 700 nm": 17, "700 to 1350 nm": 7.3}, "mean_interband_ε2_from_800_to_2500_nm": 24}, "structure": {"cell": {"a": 4.476, "b": 11.261, "c": 4.186}, "sites": [["Nd", "4c", 0, 0.1401, 0.25], ["Ga", "4c", 0, 0.4302, 0.25]], "relaxed_in": "r²SCAN", "starting_structure": "a measured one from the Crystallography Open Database"}, "ground_state": {"method": "r²SCAN", "program": "our DFT code", "energy_above_hull_meV_per_atom": 0, "magnetic_order_without_4f_moments": "ferromagnetic"}, "notes_on_the_results": {"notes": ["The free electrons' plasma energy is 2.97 eV (2.7 along a, 2.6 along b and 3.5 along c). The plasmon is given for light polarised along c, where the crystal conducts best. That polarisation's ε₁ first rises through zero at 0.75 eV, but with an ε₂ of 38 that is too damped to count as a plasmon. The lowest zero that is sharp, or has little loss, is the plasmon at 12.86 eV.", "Up to 8 eV, the mean ε₂ of the transitions between bands has a local peak of 12 at 4.7 eV. For light polarised along c, the ε₂ of the transitions between bands is already over 1 at 0.3 eV, the lowest energy that is looked at, so no onset is given. A clear window, in which it stays under 1 just above the plasmon, is looked for only where the plasmon lies under 5 eV.", "At 633 nm, by axis, ε is 5.2 + 13i along a, 1.7 + 18i along b and 4.1 + 10i along c. Depending on the polarisation, it reflects 42% along a, 51% along b and 37% along c, a contrast of 13 points by the unrounded values.", "The absorption of a small sphere of it in water has no strong, clear peak between 0.5 and 5 eV, but rises to 46 μm² per μm³ by 5 eV. The sphere's plasmon needs ε₁ near −3.5 and a small ε₂.", "From 0.83 eV to 1.66 eV, ε₁ is negative for one polarisation and positive for another, and that is the widest of several such stretches. But to count as hyperbolic it has to be larger in size than ε₂ in both, and no such range is 0.05 eV wide. Within that stretch it comes nearest at 1.02 eV, where ε is 6.4 + 25i along a, 11 + 25i along b and −14 + 30i along c.", "The remaining notes are on the crystal's structure and ground state.", "DFT often gives a metal weak moments, outside its 4f shells, that the real one lacks, so this one's may not be real."]}, "run_times": {"this_property": ["Our DFT code, r²SCAN single point with independent-particle optics (4 atoms, 2,048 k-points, 40 empty bands, spin-polarised): 3.9 min on 16 vCPUs (AMD EPYC)."]}}